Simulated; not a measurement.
{"formula": "Lu2Sn2O7", "space_group": "Fd-3m", "property": "self-trapping of a carrier as a small polaron", "of": {"carrier": "electron"}, "method": {"name": "r²SCAN supercell at one k-point, searched from several distortions in PBEsol, with the carrier's self-interaction avoided by taking its energy from an orbital of the distorted, neutral cell and its forces from a run with a twentieth of it, and corrected for the cell's size", "program": "VASP 6.6.1, with our DFT code for the permittivities, and pydefect 0.10.1 for the correction", "known_error": "In 34 cases in oxides and halides, of which only three were free holes, it agreed with measurement on whether a carrier traps itself."}, "notes": ["The supercell has 88 atoms, and its images lie 10.3 Å apart. In that cell, at one mean-value k-point, away from Γ, VASP relaxed two starting distortions with PBEsol, and then with r²SCAN the lowest that stayed localised. In r²SCAN, at that k-point, the undistorted cell's lowest empty orbital is 53% on O, 35% on Sn and 12% on Lu, counting only what lies within spheres about the atoms, which would miss much of it if it is s-like. The electron's level is the energy of the lowest empty orbital of the distorted, neutral cell.", "A starting distortion around a single atom was calculated for Sn, and for no other element.", "The values leave out spin–orbit coupling.", "The remaining notes are on the crystal's structure and ground state.", "The gap in r²SCAN is typically 20 to 30% too narrow, by our tests."], "values": {"trapping_energy_eV": 0.0}, "structure": {"origin_choice": 2, "cell": {"a": 10.3}, "sites": [["Lu", "16c", 0, 0, 0], ["Sn", "16d", 0.5, 0.5, 0.5], ["O", "8a", 0.125, 0.125, 0.125], ["O", "48f", 0.4098, 0.125, 0.125]], "relaxed_in": "r²SCAN", "starting_structure": "a calculated one from the Materials Project"}, "ground_state": {"method": "r²SCAN", "program": "our DFT code", "energy_above_hull_meV_per_atom": 0, "magnetic_order": "none"}, "notes_on_the_results": {"notes": ["A localised electron is only metastable, and costs 0.16 eV more than a free one at the conduction-band bottom. So the trapping energy is given as 0. Its level lies 1.67 eV below that edge, and the distortion costs 1.83 eV.", "33% of its orbital is on one Sn, with 37% in all on three O nearby. The Sn's 6 bonds to O, of 2.04 Å, lengthen by between 0.06 and 0.13 Å. The Sn moves 0.22 Å relative to those neighbours.", "These energies already include pydefect's correction for the cell's small size, mostly for the ions' polarisation beyond it. It lowers the electron's energy by 0.36 eV and deepens its level by 0.72 eV, but those parts depend on the supercell, and only the totals belong to the crystal. The correction uses a high-frequency permittivity of 4.1, and a static permittivity of 21."]}, "run_times": {"this_property": ["Our DFT code, r²SCAN single point (22 atoms, 4×4×4 k-mesh): 11 s on 4 vCPUs (AMD EPYC).", "Our DFT code, r²SCAN DFPT Γ-point phonons, permittivity and Born charges with their ground state (22 atoms, 4×4×4 k-mesh, further k-points of its own for the field's response): 65 s on 16 vCPUs (AMD EPYC).", "pydefect, finite-size charge corrections, 3 runs: 4 s each on 4 vCPUs (Intel Xeon), summing to 12 s."]}}